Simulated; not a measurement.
{"formula": "Y4SiSe3", "space_group": "I4/mmm", "property": "vacancy", "of": {"defect": "Si vacancy", "charge": 0}, "method": {"name": "r²SCAN supercell, relaxed in a fixed cell", "program": "dft", "known_error": "In 25 pure metals the vacancy's energy was 0.3 eV from the measured one on average and up to 1.1 eV off; no alloy or metallic compound was checked, and of magnetic compounds only two oxides, whose O vacancies were 0.3 and 0.9 eV too high."}, "notes": ["It is in a supercell of 48 atoms that repeats every 10.8 Å.", "Its cell was run without spin, so no moment was looked for.", "In the compound the chemical potential of Si is at most its element's, and wherever it is lower, the vacancy costs less by as much."], "structure": {"cell": {"a": 5.776, "c": 11.647}, "sites": [["Y", "4c", 0, 0.5, 0], ["Y", "4e", 0, 0, 0.24], ["Si", "2a", 0, 0, 0], ["Se", "2b", 0, 0, 0.5], ["Se", "4d", 0, 0.5, 0.25]], "relaxed_in": "r²SCAN", "starting_structure": "a calculated one, made by putting other elements into a structure from the Materials Project or the Crystallography Open Database and relaxing it with the learned potential PET-OMat"}, "values": {"formation_energy_with_its_atom_put_in_its_element_eV": 2.86, "the_same_with_no_atom_moved_eV": 3.01, "element_as": "Si (space group Fd-3m)", "change_of_net_moment_muB": null}, "ground_state": {"method": "r²SCAN", "program": "dft", "energy_above_hull_meV_per_atom": 0, "magnetic_order": "none"}, "notes_on_the_results": {"notes": ["Relaxing moves the nearest atoms: 6 Y by 0.10 Å outwards on average.", "A learned potential (PET-OMat) gave DFT its first guess, and found no other low minimum by pushing the atoms around this vacancy."]}, "run_times": {"this_property": ["The learned potential PET-OMat, relaxations of a supercell with a vacancy (47 atoms, 1 defect position): 17 s on 16 vCPUs (Intel Xeon).", "r²SCAN relaxation in a fixed cell, 2 runs (18 k-points): 27 s (48 atoms, 4 steps) and 37 s (47 atoms, 5 steps) on 16 vCPUs (AMD EPYC).", "r²SCAN single point, 3 runs: from 22 s (47 atoms, 18 k-points) to 80 s (47 atoms, 140 k-points) on 16 vCPUs (AMD EPYC), summing to 2.2 min.", "r²SCAN single point (8 atoms, 108 k-points): 13 s on 4 vCPUs (AMD EPYC).", "Together these used 57 vCPU-minutes.", "Its runs, timed or not, include those on the perfect crystal, but not any shared ones behind its element's energy."]}}